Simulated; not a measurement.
{"formula": "Sr2PtCu3Ge4", "space_group": "P-4m2", "property": "optical response and colour of a metal", "method": {"name": "r²SCAN", "program": "dft", "known_error": "In our tests on 21 metals, its reflectance near 633 nm missed the measured one by 4 percentage points in the median, but by 19 to 28 in copper, TiN and AuAl₂, and in an earlier test by 38 in VN."}, "notes": ["The spectrum is that of independent particles, without local fields or spin–orbit coupling. The free electrons' damping isn't calculated, but taken as 0.1 eV. The transitions between bands are smeared by 0.1 eV, and their lifetimes, which would smooth peaks and dips, are left out.", "A reflectance is a flat surface's at normal incidence, and the colour is that of its mirror reflection in daylight. They and ε are means over polarisations. The film is free-standing and has that mean ε, and the sunlight is AM1.5G. The sphere is far smaller than the wavelength, and a value for a range is a mean over photon energy. The dip is the lowest clear local minimum from 390 to 750 nm, and its place is only rough.", "r²SCAN puts the filled d bands of Cu too high, so any transitions from them begin too low, in a true metal by some tenths of an eV.", "The lowest plasmon is taken as the first energy at which ε₁ rises through zero with an ε₂ under 2, or under 5 if that zero is sharp. The strongest peak of energy loss can lie far higher. Over 8 eV ε₁ often grazes zero, so the plasmon can be many eV wide, and another zero could have counted. Its energy hasn't been tested against measurement."], "values": {"unscreened_plasma_energy_of_free_electrons_eV": 5.38, "least_unscreened_plasma_energy_over_polarisations_eV": 3.34, "polarisation_of_plasmon_and_onset": "across c", "lowest_plasmon_eV": 14.01, "interband_onset_eV": null, "reflectance_percent": {"450 nm": 31, "550 nm": 59, "633 nm": 69, "650 nm": 70}, "permittivity_at_633_nm": {"ε1": -10, "ε2": 9.8}, "dip_in_reflectance": {"wavelength_nm": 440, "reflectance_percent": 30}, "interband_ε2": {"0.5 eV": 60, "0.75 eV": 44, "1 eV": 31, "1.25 eV": 25, "1.5 eV": 17, "2 eV": 8.9, "3 eV": 7.3, "5 eV": 6.9}, "plasmonic_quality_−ε1/ε2_at_633_nm": 1.0, "colour_CIELAB": {"L*": 82, "a*": -2, "b*": 26, "C*": 26}, "sunlight_absorbed_by_an_opaque_piece_percent": 34, "daylight_through_a_10_nm_film_percent": 45, "width_of_hyperbolic_range_eV": 0.0, "absorption_of_a_small_sphere_in_water_um2_per_um3": {"400 to 700 nm": 30, "700 to 1350 nm": 4.5}, "mean_interband_ε2_from_800_to_2500_nm": 33}, "structure": {"cell": {"a": 4.297, "c": 10.164}, "sites": [["Sr", "2g", 0, 0.5, 0.2515], ["Pt", "1a", 0, 0, 0], ["Cu", "1b", 0.5, 0.5, 0], ["Cu", "2g", 0, 0.5, 0.6266], ["Ge", "1c", 0.5, 0.5, 0.5], ["Ge", "1d", 0, 0, 0.5], ["Ge", "2g", 0, 0.5, 0.872]], "relaxed_in": "r²SCAN", "starting_structure": "a calculated one from the Alexandria database"}, "ground_state": {"method": "r²SCAN", "program": "dft", "energy_above_hull_meV_per_atom": 45, "magnetic_order": "none"}, "notes_on_the_results": {"notes": ["The free electrons' plasma energy is 5.38 eV (6.1 across c and 3.3 along c). The plasmon is given for light polarised across c, where the crystal conducts best. That polarisation's ε₁ first rises through zero at 2.75 eV, but with an ε₂ of 5.5 that is too damped to count as a plasmon. The lowest zero that is sharp, or has little loss, is the plasmon at 14.01 eV.", "Up to 8 eV, the mean ε₂ of the transitions between bands has a local peak of 9.4 at 3.8 eV. For light polarised across c, the ε₂ of the transitions between bands is already over 1 at 0.3 eV, the lowest energy that is looked at, so no onset is given. A clear window, in which it stays under 1 just above the plasmon, is looked for only where the plasmon lies under 5 eV.", "At 633 nm, depending on the polarisation, it reflects 72% across c and 62% along c, a contrast of 10 points.", "Between 0.5 and 5 eV, a small sphere of it in water absorbs with its most prominent peak at 2.60 eV, where its cross-section for each volume is 50 μm² per μm³ and ε is −2.7 + 5.2i for the polarisation that absorbs most. By 5 eV that cross-section has risen further, to 69. The sphere's plasmon needs ε₁ near −3.5 and a small ε₂.", "From 3.75 eV to 5.35 eV, ε₁ is negative for one polarisation and positive for another, and that is the widest of several such stretches. But to count as hyperbolic it has to be larger in size than ε₂ in both, and no such range is 0.05 eV wide. Within that stretch it comes nearest at 4.89 eV, where ε is −1.7 + 6.8i across c and 2.1 + 8.2i along c."]}, "run_times": {"this_property": ["r²SCAN single point with independent-particle optics (10 atoms, 294 k-points, 147-point k-mesh for the optics, 148 bands, k·p interpolation between the k-points): 1.8 min on 4 vCPUs (AMD EPYC)."]}}